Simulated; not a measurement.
{"formula": "Pb3Te2At2", "space_group": "C2/m", "property": "electric field gradients and quadrupole couplings", "method": {"name": "r²SCAN+rVV10", "program": "dft", "known_error": "In our tests on 74 crystals, 83 quadrupole couplings of various elements lay typically 10% from the measured ones, and within 25% four times in five, though small ones can be far off."}, "notes": ["The gradients are for atoms at rest. Vzz is the tensor's principal value of largest size. A site's number counts its element's sites in the structure's order.", "Spin–orbit coupling is left out, which can move the gradients at and beside Pb, Te and At. In our tests it moved some heavy elements' by next to nothing, and Bi's in Bi₂Se₃ by over half.", "The remaining notes are on the crystal's structure and ground state.", "Nearly all the compounds of At from which the hull is built are copies of like elements' compounds, so a missing competing phase is likelier than usual.", "Spin–orbit coupling, left out unless a result names it, is strong in At. In our r²SCAN tests it raised four astatides' formation energies by 0.2 eV per At atom, lowered KAtF₄'s by as much, and narrowed the astatides' gaps by up to 0.9 eV.", "The ground state's two gaps alone don't show whether spin–orbit coupling has inverted the bands.", "Without spin–orbit coupling, the gap in r²SCAN+rVV10 of a compound of Pb, Bi or Po can be far wider than the real one, as it is in PbTe and Bi₂Te₃.", "With spin–orbit coupling a gap in r²SCAN+rVV10 is usually too narrow, unless the bands are inverted, so it needn't be nearer the real one than the gap without."], "structure": {"cell": {"a": 15.177, "b": 4.581, "c": 8.041, "beta": 98.43}, "sites": [["Pb", "2a", 0, 0, 0], ["Pb", "4i", 0.2559, 0, 0.776], ["Te", "4i", 0.3737, 0, 0.1233], ["At", "4i", 0.1141, 0, 0.3825]], "relaxed_in": "r²SCAN+rVV10", "starting_structure": "a guess, made by putting other elements into another crystal's structure, with its cell estimated from like compounds, by learned potentials and a fit to DFT's volumes"}, "values": {"sites": {"Pb1": {"Vzz_1e21_V_per_m2": 13.2, "asymmetry": 0.01}, "Pb2": {"Vzz_1e21_V_per_m2": -12.8, "asymmetry": 0.07}, "Te": {"Vzz_1e21_V_per_m2": -6.93, "asymmetry": 0.08}, "At": {"Vzz_1e21_V_per_m2": 28.3, "asymmetry": 0.53, "Vzz_axis": "at 13° to its shortest bond (to Pb)"}}}, "ground_state": {"method": "r²SCAN+rVV10", "program": "dft", "energy_above_hull_meV_per_atom": 28, "magnetic_order": "none"}, "notes_on_the_results": {"notes": ["By Löwdin's projections, At's p orbital along the axis of Vzz holds 1.66 electrons, and the two across it 1.76 each on average. These counts move charge from anions to cations, so they compare only between sites with like neighbours, and to about 0.03 electron. In our tests an imbalance of under 0.2 electron followed the gradient poorly.", "We haven't compared a gradient at Pb1, Pb2 and At with measurement, so the known error doesn't cover it."]}, "run_times": {"this_property": ["r²SCAN+rVV10 single point with electric field gradients (7 atoms, 128 k-points): 49 s on 4 vCPUs (Intel Xeon).", "r²SCAN+rVV10 single point (7 atoms, 128 k-points): 54 s on 4 vCPUs (Intel Xeon).", "Together these used 6.9 vCPU-minutes."]}}